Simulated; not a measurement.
{"step": "Pt(CH3)3(Cp)* → Pt(cyclo[CCHCHCHCH])(CH3)3* + H*", "covered_by": "H*, 4 in the cell, or 2.5 a nm²", "abbreviations": {"Cp": "cyclopentadienyl, C5H5"}, "face": "PtSi(011)", "about": "Part of a network of reactions for the thermal atomic layer deposition of PtSi on itself. The slab was cut from the crystal at rev-vdW-DF2's lattice (a = 5.657, b = 3.626, c = 5.967 Å), and is 8.2 Å thick, with its lowest 50% of atoms held and Si outermost. In rev-vdW-DF2 it had the lowest surface energy of 37 endings of 9 low-index faces that aren't polar, each in its smallest cell, at chemical potentials midway between those of the film's equilibria with its two neighbouring solids. In rev-vdW-DF2's tests of this slab with Cl, CO and an adatom, a finer k-mesh than the energies' moved an energy of adsorption by up to 0.02 eV (1.4%), and more held layers by 0.11 eV (9.7%), where the percentages are of those energies' mean size.", "method": "Plane-wave PAW DFT in our DFT code. rev-vdW-DF2 made the structures and vibrations, from starts that learned potentials proposed, and r²SCAN+rVV10, optB88-vdW and RPBE are single points on those structures. optB88-vdW is close kin to rev-vdW-DF2, so their agreement shows little. RPBE has no dispersion, so it binds large fragments too weakly, to the slab and to each other. A star marks what is adsorbed. Energies are electronic, with no zero-point energy unless they say so. PET-MAD ran with D3 dispersion. The slab is Pt48Si48, with its lowest 48 atoms held, in a cell of 1.58 nm² by 27.5 Å, with a dipole correction. Its k-mesh is 2×2 shifted for structures and 2×2 shifted for energies, which are extrapolated from a Gaussian smearing of 0.2 eV. Each energy had a search for lower electronic states. rev-vdW-DF2's also tested for a magnet, and the other methods have spin only where it found one. In a bond or a structure the slab's atoms are marked (s) and the layer's (l), and z is from the slab's highest atom under the layer alone. Atoms count as bonded within 1.22 times the sum of their covalent radii plus 0.1 Å, and hollows of different stacking aren't told apart. Wavenumbers are with the slab held still, so by the reduced mass the stretch of a bond to one of its atoms is too low, by up to about half where that atom is much the lighter. The layer is held still too, so the stretch of a heavy atom's bond to one of its light atoms can be several times too low. The layer's copies are spectators, and whatever the equation names is added to them. Every structure has that same count, which stay whole on the slab but are arranged anew, and its energy is taken against the layer alone, as its own search arranged it, which needn't be the lowest way. What is added can squeeze the spectators into the rest of a small cell, which can cost more than on a wide face at this coverage. Only a metal atom that is added, bare or in a complex, may bond to spectators, and not if one of its ligands is their like. Any other bond to one counts as another species, and so as another step. Whether such a layer would form, or last at a process's temperature, isn't tested here. Each reactant and product is at its lowest found, in a cell of its own with the whole layer. But Pt(CH3)3(Cp)* was sought by landing the free molecule, so a lower form may lie behind a barrier. A path may pass through such a form, and the values still count from the given one.", "the_layer_alone_in_rev-vdW-DF2": {"copies_by_their_bonds": {"H to 1 Si": 4}}, "search": "The learned potential PET-MAD began 18 scans and 40 guesses with the bonds half made, tried tops in 64 further arrangements of the spectators, and refined the lowest. A further search put DFT's top on the clean face among the spectators. DFT tried only the lowest few paths, and a lower one may exist. Moves between sites, of the spectators too, are taken to be faster than the step.", "known_errors": ["Against 15 barriers of small molecules on Ru, Rh, Ir and NiAl, derived from measurements (three are those of functionals that match molecular beams, one of them RPBE), the mean absolute error was 0.41 eV (46% of the mean size) in rev-vdW-DF2, 0.50 (55%) in r²SCAN+rVV10, 0.35 (39%) in optB88-vdW and 0.16 (18%) in RPBE. On average rev-vdW-DF2 put the 7 from the gas 0.56 eV (77%) too low, the 5 splittings on the surface 0.29 eV (31%) too low and the 3 recombinations 0.28 eV (22%) too high. In rev-vdW-DF2, 29 differences between them of over 0.2 eV (0.87 on average) were 58% off, and 86% had the right sign. So rev-vdW-DF2 missed our pass mark (0.2 eV and 25%, with differences under 50% off and 85% right in sign). RPBE met it. Trends between faces are barely tested. No measured case had a halogen, a precursor or a large ligand, or was on Mo or a silicide.", "In all 26 whole reactions that were checked against tabulated enthalpies (of metal halides, carbonyls and RuO₄), all four methods put the way from the gaseous precursor to the film too far uphill, by a mean 1.6 to 1.9 eV a molecule (47% to 57% of the mean size). Their spread doesn't show this error, and how it's shared among the steps is unknown.", "That check is of clean faces. Among spectators only two values were checked, water's binding among O on Ru and CO's barrier to burning among O on Rh (with 0.44 of a layer, against the measured 0.5), and the mean absolute error was 0.18 eV (20% of the mean size) in rev-vdW-DF2, 0.33 (37%) in r²SCAN+rVV10, 0.18 (21%) in optB88-vdW and 0.27 (30%) in RPBE. These are too few for a pass.", "A lower arrangement may exist. A fragment that is no step's reactant has seldom had such a start.", "Of 161 random states and tops on covered faces, a search twice as long from another seed found one lower by over 0.1 eV for 29 (18%), by 1.12 eV at most, and only a higher one for 25. It found one for 1 of the 2 that had none.", "In 14 random cases with no spin in the narrower cells, VASP's r²SCAN+rVV10 gave the saddles' heights over their two ends within 0.008 eV of this program's on average (1.0% of their mean size), and 0.04 eV at worst."], "outcome": "The top is a saddle that was converged on DFT's forces, with a negative curvature along its mode. DFT relaxations from its two sides gave the structures before and after it. Those could stop at 0.05 eV/Å, so either may be a shelf and no true minimum.", "top_above_the_reactants_eV": {"covered": {"rev-vdW-DF2": 0.59, "r²SCAN+rVV10": 0.59, "optB88-vdW": 0.63, "RPBE": 0.88, "range": "0.29 eV, 43% of their mean size (0.04 eV without RPBE)"}, "clean": {"rev-vdW-DF2": 0.64, "r²SCAN+rVV10": 0.65, "optB88-vdW": 0.68, "RPBE": 0.96}}, "top_above_the_free_molecule_eV": {"covered": {"rev-vdW-DF2": -0.21, "r²SCAN+rVV10": -0.43, "optB88-vdW": -0.25, "RPBE": 1.06, "range": "1.49 eV, 306% of their mean size (0.22 eV without RPBE)", "signs": "differ, but only by RPBE's"}, "clean": {"rev-vdW-DF2": -0.19, "r²SCAN+rVV10": -0.41, "optB88-vdW": -0.23, "RPBE": 1.08}}, "rise_of_the_top_from_the_clean_face_eV": {"rev-vdW-DF2": -0.03, "r²SCAN+rVV10": -0.02, "optB88-vdW": -0.03, "RPBE": -0.01, "range": "0.02 eV, of values near zero (0.01 eV without RPBE)", "signs": "too near zero to tell"}, "rates": {"about": "By transition-state theory, at kT/h over the highest in free energy of the top and the two sides, with no tunnelling, diffusion or count of equivalent paths. Where two fragments meet, a constant is per site, and is to be multiplied by both coverages. The adsorbate's atoms vibrate harmonically on a rigid slab, with imaginary modes and those under 50 cm⁻¹ raised to that, which understates the entropy of what is loosely bound. They leave out the layer's own vibrations and the entropy of its arrangements. The products apart have no energy here, so no rise to them is counted.", "°C": [200, 300, 400], "forward": {"rev-vdW-DF2_zero_point_change_to_the_top_eV": -0.17, "rev-vdW-DF2_prefactor_over_the_top_at_300_°C_per_s": "8.8e+11", "log10_rate_constant_per_s": {"rev-vdW-DF2": [7.4, 8.2, 8.8], "r²SCAN+rVV10": [7.4, 8.3, 8.8], "optB88-vdW": [6.9, 7.8, 8.5], "RPBE": [4.3, 5.7, 6.7], "range": [3.1, 2.6, 2.1], "range_without_RPBE": [0.5, 0.5, 0.3]}}, "from_the_gas": {"about": "Of an ideal gas that is trapped at every collision, and then either leaves or takes this step, on 15 sites a nm². It assumes a free way to where the path begins, which may be a ready hole in the layer, so the real chance may be orders of magnitude lower.", "collisions_per_site_and_s_at_10_Pa": [4600.0, 4200.0, 3900.0], "log10_chance_per_collision_if_the_way_in_is_free": {"rev-vdW-DF2": [-2.7, -3.2, -3.5], "r²SCAN+rVV10": [-0.5, -1.3, -1.9], "optB88-vdW": [-2.3, -2.8, -3.2], "RPBE": [-16.3, -14.4, -13.0], "range": [15.8, 13.1, 11.1], "range_without_RPBE": [2.2, 1.9, 1.6]}}}, "in_rev-vdW-DF2": {"apart": {"Pt(CH3)3(Cp)*": "C to 1 Si", "H*": "H to 1 Si"}, "along_the_path": {"before": {"eV_against_the_top_on_the_structures_mesh": -0.48, "parting_C14–H15_Å": 1.1, "bonded": "C to 1 Si"}, "top": {"eV_against_the_top_on_the_structures_mesh": 0.0, "parting_C14–H15_Å": 1.49, "bonded": "C to 1 Si; H to 1 Pt"}, "after": {"eV_against_the_top_on_the_structures_mesh": -0.85, "parting_C14–H15_Å": 3.22, "bonded": "C to 1 Si; H to 1 Pt"}}, "at_the_top": {"bonds_to_the_slab_Å": {"C14–Si(s)": [1.92], "H15–Pt(s)": [1.94]}, "own_bonds_Å": {"Pt1–C2": 2.07, "Pt1–C6": 2.06, "Pt1–C10": 2.07, "Pt1–C14": 2.43, "Pt1–C16": 2.38, "C14–C16": 1.47, "Pt1–C18": 2.36, "C16–C18": 1.4, "Pt1–C20": 2.34, "C18–C20": 1.45, "Pt1–C22": 2.35, "C14–C22": 1.46, "C20–C22": 1.41}, "bader_charge_e": -0.28, "bader_charges_e": {"Pt1": 0.49, "C2": -0.06, "C6": -0.09, "C10": -0.1, "C14": -0.71, "C16": -0.08, "C18": -0.07, "C20": -0.08, "C22": -0.07}, "work_function_eV": {"the_layer_alone": 4.96, "with_it": 3.99}, "wavenumbers_cm-1": "1109i 29 34 54 62 77 112 131 136 155 160 195 211 217 226 242 255 268 356 537 548 551 559 591 776 787 814 815 830 839 841 859 861 865 869 882 896 957 987 1036 1040 1108 1152 1210 1212 1251 1260 1344 1378 1395 1401 1403 1417 1419 1420 1428 2916 2920 2952 3011 3012 3033 3037 3043 3057 3111 3133 3142 3151", "to_the_nearest_spectators_Å": ["H17–H(l) 2.38", "H7–H(l) 2.70", "C10–H(l) 3.96"], "structure_Å": "Pt1 0.00 0.00 3.38; C2 0.07 -0.77 5.30; H3 0.72 -0.11 5.89; H4 0.47 -1.78 5.30; H5 -0.95 -0.76 5.71; C6 1.62 -1.22 3.00; H7 1.85 -1.08 1.94; H8 2.46 -0.89 3.62; H9 1.39 -2.27 3.20; C10 -1.18 -1.65 3.00; H11 -0.81 -2.55 3.51; H12 -2.21 -1.44 3.33; H13 -1.16 -1.82 1.91; C14 -0.34 1.74 1.72; H15 -0.41 0.51 0.88; C16 -1.41 1.81 2.72; H17 -2.47 1.69 2.50; C18 -0.85 2.13 3.97; H19 -1.41 2.27 4.90; C20 0.58 2.23 3.82; H21 1.29 2.48 4.60; C22 0.90 1.97 2.47; H23 1.89 1.98 2.02; Si(s) -0.62 2.27 -0.10; Pt(s) -0.83 -0.11 -0.90; H(l) -3.43 -0.20 1.42; H(l) 4.49 -0.92 1.42; H(l) -4.02 -3.93 1.44"}}, "notes": ["In RPBE the reactant lies above the free molecule at this structure, so barriers and rates from that state mean little there."], "doubts": ["The barrier to getting through the layer from the gas has no estimate here, and may be what limits this step."], "run_times": ["a search for a fragment's layers with the learned potential PET-MAD (133 atoms): 5,691 s on 16 vCPUs (AMD EPYC).", "anneals by molecular dynamics, and relaxations with a learned potential, and not DFT (100 atoms): 104 s on one shared H100.", "relaxations with a learned potential, and not DFT (100 atoms): 1 s on one shared H100.", "rev-vdW-DF2 relaxation of a slab in our DFT code, 4 runs (100 atoms): 81 to 150 s each on 16 vCPUs (AMD EPYC).", "rev-vdW-DF2 single point on a slab in our DFT code, with a search for lower electronic states, 4 runs (100 to 123 atoms): 68 to 984 s each on 16 vCPUs (AMD EPYC, Intel Xeon).", "a search for a fragment's poses with the learned potential PET-MAD (119 atoms): 1,479 s on 16 vCPUs (Intel Xeon).", "a search for a step's saddles with the learned potential PET-MAD, 3 runs (119 to 123 atoms): 811 to 1,588 s each on 16 vCPUs (AMD EPYC, Intel Xeon).", "a search for a fragment's poses among spectators with the learned potential PET-MAD (123 atoms): 1,316 s on 16 vCPUs (Intel Xeon).", "rev-vdW-DF2 search for a saddle and its ends in our DFT code, with the learned potential PET-MAD choosing the steps, 3 runs (123 atoms): 802 to 2,871 s each on 16 vCPUs (AMD EPYC, Intel Xeon).", "r²SCAN+rVV10 single point on a slab in our DFT code, with a search for lower electronic states, 2 runs (100 to 123 atoms): 149 to 440 s each on 16 vCPUs (AMD EPYC, Intel Xeon).", "optB88-vdW single point on a slab in our DFT code, with a search for lower electronic states, 2 runs (100 to 123 atoms): 57 to 235 s each on 16 vCPUs (AMD EPYC, Intel Xeon).", "RPBE single point on a slab in our DFT code, with a search for lower electronic states, 2 runs (100 to 123 atoms): 36 to 51 s each on 16 vCPUs (AMD EPYC, Intel Xeon).", "rev-vdW-DF2 force constants of an adsorbate by finite differences in our DFT code, 4 runs (123 atoms): 610 to 1,188 s each on 16 vCPUs (AMD EPYC, Intel Xeon)."]}